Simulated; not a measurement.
{"formula": "Ta2FeCo3", "space_group": "R-3m", "property": "magnetic ground state among collinear orders", "method": {"name": "r²SCAN", "program": "dft", "known_error": "On metals of V to Ni other than oxides and halides in our tests, it told rightly whether a magnet has a net moment or is an antiferromagnet in 82 of 96, made strong magnets' net moments 14% too large on average, and gave moments to 13 of 22 that have no magnetic order. Its competing phases and elements may have used any of our builds. Put on one zero, their energies agreed within 0.13 meV per atom in nine of ten, but about one magnetic run in fifty ended in another state."}, "notes": ["The moments are spins alone, and a site's is that within a sphere whose radius is about 0.4 of its atom's shortest bond.", "The values with spin–orbit coupling rest on a further run, with no atom moved and the spins started along c. All the others leave it out.", "The polarisation is averaged over about 0.1 eV.", "Moments that are too large can reverse the polarisation's sign, as they do in iron.", "r²SCAN puts the magnetic metals Cr, Fe and Co too low in energy beside many of their compounds, so one that has been made can seem unstable, most of all where that element is among its competing phases.", "In our tests r²SCAN made most magnetic metals' net moments too large, a few by over half. A weak moment can be several times too large, and even a large one may not be real."], "caution": "Some of these results are doubtful; see the notes after them.", "structure": {"cell": {"a": 4.849, "c": 11.543}, "sites": [["Ta", "6c", 0, 0, 0.3742], ["Fe", "3a", 0, 0, 0], ["Co", "9d", 0.5, 0, 0.5]], "relaxed_in": "r²SCAN", "starting_structure": "a calculated one from the Alexandria database"}, "values": {"magnetic_order": "ferromagnetic", "kind_of_order_is_decided_in_this_method": true, "net_moment_μB_per_formula_unit": 7.35, "magnetisation_T": 1.09, "site_moments_μB": {"Ta": 0.17, "Fe": 2.59, "Co": 1.58}, "spin_polarisation_at_fermi_level_percent": 3, "with_spin_orbit": {"sizes_of_spin_moments_μB": {"Ta": 0.16, "Fe": 2.57, "Co": 1.57}, "net_spin_moment_μB_per_formula_unit": 7.26}, "without_it_on_the_same_k_points": {"sizes_of_spin_moments_μB": {"Ta": 0.17, "Fe": 2.57, "Co": 1.58}, "net_spin_moment_μB_per_formula_unit": 7.33}, "list_of_orders": [{"order": "parallel spins", "energy_meV_per_magnetic_atom": 0}, {"order": "parallel spins on Fe and Co with the smaller Co opposed (0.4 to 1.2 μB on Co)", "energy_meV_per_magnetic_atom": 21}, {"order": "parallel spins (0.6 μB on Co)", "energy_meV_per_magnetic_atom": 26}]}, "ground_state": {"method": "r²SCAN", "program": "dft", "energy_above_hull_meV_per_atom": 109}, "notes_on_the_results": {"notes": ["By their coarse meshes of k-points, the list's energies can be several meV off.", "This is the lowest state found from 11 collinear starts. The list's distances and energies, per Fe or Co atom, are from rougher runs with fewer k-points, on the structure relaxed from parallel spins. With the two compared states relaxed and with the full k-points, the best other state lies 19.1 meV per Fe or Co atom higher. The list leaves out further states, from +27 up."]}}